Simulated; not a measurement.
{"formula": "K2SrNpO4", "space_group": "P2/m", "property": "magnetic ground state among collinear orders", "method": {"name": "r²SCAN+U (U = 1 eV on Np)", "program": "our DFT code", "known_error": "Our tests don't give its error for the magnetic order of a compound of Np or Pu, and it can choose the wrong order, or give one to a crystal that really has none."}, "notes": ["The moments are spins alone, and a site's is that within a sphere whose radius is about 0.4 of its atom's shortest bond.", "The values with spin–orbit coupling rest on a further run, with no atom moved and the spins started along c. All the others leave it out. A small change in an actinide's spin doesn't show that the coupling matters little.", "The moments on neptunium are the spins alone, without the orbital moment, which opposes the spin and is usually as large or larger. The real moments on neptunium, and their order, may be quite different, or they may vanish.", "With spin–orbit coupling a gap in r²SCAN+U is usually too narrow, so it needn't be nearer the real one than the gap without."], "caution": "Some of these results are doubtful; see the notes after them.", "structure": {"cell": {"a": 6.287, "b": 3.613, "c": 6.544, "beta": 108.81}, "sites": [["K", "1a", 0, 0, 0], ["K", "1e", 0.5, 0.5, 0], ["Sr", "1f", 0, 0.5, 0.5], ["Np", "1g", 0.5, 0, 0.5], ["O", "2m", 0.2683, 0, 0.689], ["O", "2n", 0.2895, 0.5, 0.3063]], "relaxed_in": "r²SCAN+U (U = 1 eV on Np)", "starting_structure": "a calculated one from the Alexandria database"}, "values": {"magnetic_order": "ferromagnetic", "kind_of_order_is_decided_in_this_method": false, "net_moment_μB_per_formula_unit": 3.0, "magnetisation_T": 0.25, "site_moments_μB": {"Np": 2.59}, "with_spin_orbit": {"sizes_of_spin_moments_μB": {"Np": 2.45}, "net_spin_moment_μB_per_formula_unit": 2.87}, "without_it_on_the_same_k_points": {"sizes_of_spin_moments_μB": {"Np": 2.59}, "net_spin_moment_μB_per_formula_unit": 3.0}, "list_of_orders": [{"order": "spins opposed in none of the Np–Np pairs at 3.61 Å, all at 6.29 Å and all at 6.54 Å", "energy_meV_per_magnetic_atom": -0.1}, {"order": "spins opposed in none of the Np–Np pairs at 3.61 Å, all at 6.29 Å and none at 6.54 Å", "energy_meV_per_magnetic_atom": -0.1}, {"order": "spins opposed in none of the Np–Np pairs at 3.61 Å, all at 6.29 Å and half at 6.54 Å", "energy_meV_per_magnetic_atom": 0.0}, {"order": "spins opposed in none of the Np–Np pairs at 3.61 Å, half at 6.29 Å and none at 6.54 Å", "energy_meV_per_magnetic_atom": 0.0}, {"order": "parallel spins", "energy_meV_per_magnetic_atom": 0}, {"order": "spins opposed in all of the Np–Np pairs at 3.61 Å, all at 6.29 Å and none at 6.54 Å", "energy_meV_per_magnetic_atom": 1.1}]}, "ground_state": {"method": "r²SCAN+U", "program": "our DFT code", "energy_above_hull_meV_per_atom": 2}, "repeats": [{"of": "relaxation and ground state", "report": ["VASP relaxed K₂SrNpO₄ again in r²SCAN+U, from our DFT code's structure and magnetic order, with VASP's own PAW files. Our DFT code's values are in brackets.", "It has space group P2/m, with a = 6.289 Å (6.287 Å), b = 3.613 Å (3.613 Å), c = 6.538 Å (6.544 Å), β = 108.78° (108.81°), and no atom shifted by more than 0.006 Å within the cell.", "Formation energy: −2.737 eV per atom (−2.743).", "Volume: 17.58 Å³ per atom (17.59).", "Gap: 2.01 eV (2.03).", "Net moment: 3.00 μB per formula unit (3.00).", "Largest site moment: 2.58 μB (2.59).", "VASP's U acts within its atomic spheres, on other orbitals than our DFT code's, so the codes differ more than they would without a U. VASP's fitted energies for Np and O were matched to our DFT code's results, so the formation energies agree partly by construction.", "The repeat ended in the magnetic order that it was started in.", "VASP can't search for the lowest filling of the f orbitals, so it was started from the one that our DFT code found, and kept that. Started from free atoms instead, it finds another filling, with a gap of about 1.9 eV, 15 meV per atom higher."], "run_times": {"this_calculation": ["The learned potential PET-OMat, finite-difference Hessian to precondition DFT's relaxation (8 atoms): 8 s on 4 vCPUs (AMD EPYC).", "VASP, r²SCAN+U relaxation (8 atoms, 240 k-points, spin-polarised, 4 steps): 23 min on 16 vCPUs (AMD EPYC).", "VASP, r²SCAN+U single point (8 atoms, 240 k-points, spin-polarised): 6.5 min on 16 vCPUs (AMD EPYC).", "VASP, r²SCAN+U single point with band energies (8 atoms, 240 k-points, bands at 194 k-points, spin-polarised): 11 min on 16 vCPUs (AMD EPYC).", "Together these used 11 vCPU-hours."]}}], "notes_on_the_results": {"notes": ["By their coarse meshes of k-points, the list's energies can be several meV off.", "The magnetic order is undecided, since the lowest states are too close to rank with confidence. One of them has opposed spins and no net moment, and the values are for another.", "This is the lowest state found from 13 collinear starts. The list's distances and energies, per Np, are from rougher runs with fewer k-points, on the structure relaxed from parallel spins. With the full k-points, and relaxed only where that promised a gain, the best other state lies within 0.1 meV per Np of it. The gap depends on the order: in r²SCAN+U and on the same k-points, another state, with opposed spins and no net moment, has a gap that is 0.16 eV wider. In the rougher runs, an opposed order at +1.2 meV per Np has a gap in r²SCAN+U that is 0.35 eV wider than parallel spins'. The list leaves out further states, from 0.0 up.", "The electrons with a U may settle in several states, and this is the lowest that a search found in this cell. A run that starts from free atoms' orbitals, with high parallel spins, ends instead in another insulating state. That lies 16 meV per atom above the lowest state that a search of the orbitals finds, with both on a starting guess that a learned potential had relaxed and DFT hadn't."]}}